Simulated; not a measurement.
{"material": "amorphous SiO₂/largely crystalline HfO₂ with an oxide layer of 50% Nb and 50% Ta", "family": "dipole layers between amorphous silica and largely crystalline hafnia", "design": {"dopant": "Nb", "codopant": "Ta", "share": 50}, "added_cations_1e14_per_cm2": {"Nb": 3.63, "Ta": 3.63}, "method": "Learned potentials made this structure. NEP89 quenched the two films, and PET-MAD relaxed them, and then, with every mass set to 25 u, melted the middle of the stack at 5000 K, held it at 3200 K for 4.5 ps, cooled it to 1400 K in 9 ps and then to 100 K, and relaxed it. r²SCAN at 500 eV (PAW, Γ point, dipole correction) then relaxed it for up to 12 steps, towards 0.12 eV/Å. Atoms tagged 0 stayed where the potentials put them, and those tagged 2 moved as one body. The undoped stacks' and crystalline oxides' values were calculated beforehand in the DFT code, with the same PAW files. A threshold shift is the vacuum step of a blank, which is the same stack with a layer of HfO₂, less this stack's.", "check_against_measurements": "This method missed its check: for six elements, differences between mean shifts were 0.32 V off, where 0.25 was allowed and predicting no change gives 0.44. That supports a large change's direction, and not its size. The other quantities are unchecked. No measured shift was compared for Nb.", "limits": "There is no silicon channel, gate metal or fixed charge, and the layer was put at the interface by hand. The potentials have no explicit long-range electrostatics. PET-MAD's energies favour large dipoles more than r²SCAN's do, so it probably exaggerates differences between layers. The slab's free faces can set its gap. The melt's height is fixed by an assumed volume for each oxide, which the added thickness mostly repeats.", "note": "This is one small glass. Its step scatters from glass to glass by 0.6 to 1.2 V, depending on the layer, so only the mean of many is a prediction. A state's shares are as the DFT code divides it among the atoms, and another division would give other shares.", "zero_of_the_shifts": "The blank only adds HfO₂ to HfO₂, which should shift nothing, yet its vacuum step lies 0.26 ± 0.05 V from that of the stack with no layer, for an unknown cause. So the zero of these shifts is unsure by about that much, and those from the blank were mostly more negative than the measured ones. This layer's mean shift is negative from the blank and positive from the stack with no layer, so the calculation doesn't show which way it moves a threshold.", "threshold_shift_of_all_cells_V": {"mean": -0.201, "standard_error": 0.067, "cells": 128, "mean_from_the_stack_with_no_layer": 0.063}, "r2SCAN": {"vacuum_step_hafnia_less_silica_eV": -2.252, "slab_gap_eV": 3.577, "highest_filled_state_shares": {"Si": 0.0, "O": 0.95, "Hf": 0.01, "Nb": 0.03, "Ta": 0.0}, "lowest_empty_state_shares": {"Si": 0.01, "O": 0.34, "Hf": 0.02, "Nb": 0.56, "Ta": 0.08}, "threshold_shift_V": 0.468, "largest_force_left_eV_per_angstrom": 0.076, "dopants": {"Nb": {"effective_coordination_number": 4.81, "oxygen_bond_angstrom": 1.91, "share_of_its_oxygens_on_Si": 0.18, "share_of_its_oxygens_on_Hf": 0.41}, "Ta": {"effective_coordination_number": 5.13, "oxygen_bond_angstrom": 1.937, "share_of_its_oxygens_on_Si": 0.32, "share_of_its_oxygens_on_Hf": 0.32}}, "Si_O_Si_bridges": 43, "oxygens_on_one_Si": 10, "O_O_bonds": 0}, "structure_from_the_learned_potentials": {"cell_angstrom": [10.5, 10.5, 30.0], "elements": "Si Si Si O O Si O Si O O O O O Si O Si O Si O O O Si O O Si O O O O O Si Si Si O Si Si O Si O O O O Si O Si O O O O O Si Si O O O Si Si O O O Si O O Si O O O O O O O O O O Hf O Hf Hf Hf O O Hf O O O O O O Hf Hf O Hf Hf O O Hf Hf O O Hf Hf Hf O O O Hf O Hf O Hf Hf O O O O O Hf O O Hf O O O O O O O O O O Hf O O O O O Hf O O Hf O O O Hf Nb Ta O O O O Ta O O O O O O Nb Nb O O O O O O Ta O O O Ta Nb O", "tags": "0111111110000101010111011111001000110011111001111100000000010000100101112111222211211221122121221212212121112212111211221111212112112221212222211111111111111111111111111111", "positions_angstrom": [[6.223, 4.49, 6.663], [6.114, 4.269, 9.759], [8.503, 2.721, 10.532], [2.772, 10.314, 13.918], [6.571, 5.482, 14.132], [1.279, 5.616, 10.721], [1.07, 4.967, 9.264], [9.253, 6.97, 11.342], [7.52, 3.984, 10.495], [4.187, 0.811, 6.013], [7.568, 8.087, 6.114], [6.368, 3.982, 8.191], [7.666, 4.291, 5.915], [3.271, 6.921, 14.326], [9.73, 7.758, 7.596], [4.672, 2.212, 11.631], [4.166, 2.169, 8.207], [7.326, 0.888, 12.314], [9.373, 4.705, 7.85], [8.439, 2.023, 11.966], [1.332, 3.866, 17.249], [1.793, 9.311, 13.139], [4.89, 8.663, 6.468], [10.152, 8.288, 11.016], [2.105, 7.958, 17.034], [8.209, 6.776, 10.11], [8.42, 7.043, 12.703], [7.143, 10.442, 10.987], [3.679, 10.112, 8.306], [10.27, 10.38, 7.323], [7.503, 0.181, 9.409], [9.988, 9.17, 8.337], [6.169, 7.696, 6.923], [6.127, 0.39, 8.488], [6.624, 7.125, 9.992], [2.631, 4.112, 13.087], [9.416, 6.224, 5.566], [9.2, 7.764, 6.061], [9.967, 3.277, 10.251], [2.188, 4.694, 11.659], [2.07, 7.751, 13.595], [10.328, 5.767, 11.434], [1.184, 8.493, 10.476], [8.571, 9.499, 9.014], [10.389, 3.931, 8.862], [6.19, 7.75, 11.434], [8.204, 1.647, 9.347], [5.048, 3.412, 10.608], [1.953, 7.068, 10.479], [8.009, 0.154, 13.569], [9.216, 4.729, 6.22], [3.746, 9.859, 6.686], [6.428, 7.874, 8.547], [5.076, 3.48, 6.058], [2.205, 9.547, 6.146], [0.645, 10.102, 5.99], [0.906, 2.618, 6.32], [0.977, 9.071, 8.957], [0.717, 1.18, 5.518], [5.694, 5.801, 9.896], [3.995, 2.358, 6.587], [5.842, 6.102, 6.625], [2.51, 2.918, 6.194], [4.596, 0.791, 8.969], [4.306, 1.006, 10.562], [0.59, 2.769, 7.94], [10.373, 3.712, 5.644], [1.951, 9.458, 11.517], [10.183, 8.895, 5.295], [4.675, 7.444, 13.742], [5.889, 1.623, 12.549], [3.592, 2.834, 12.7], [9.742, 4.619, 22.883], [4.278, 0.663, 17.361], [7.867, 4.673, 19.531], [0.945, 0.706, 21.102], [0.992, 0.484, 23.176], [6.241, 8.393, 24.273], [2.737, 3.146, 24.275], [6.241, 9.866, 22.884], [5.862, 3.607, 19.747], [9.72, 2.2, 20.553], [6.241, 1.894, 22.69], [8.012, 3.23, 20.987], [7.86, 8.546, 20.41], [4.489, 1.85, 24.648], [0.991, 1.854, 24.648], [4.493, 1.061, 20.945], [6.454, 1.858, 20.51], [9.741, 3.148, 24.276], [2.742, 9.869, 22.89], [9.645, 7.386, 20.539], [6.238, 3.145, 24.275], [9.214, 6.315, 18.854], [0.991, 7.102, 24.649], [9.744, 8.397, 24.277], [4.342, 10.076, 19.046], [2.742, 1.897, 22.69], [5.702, 6.798, 16.214], [4.491, 0.483, 23.175], [4.489, 5.731, 23.169], [8.185, 10.168, 19.036], [6.244, 7.143, 22.686], [4.417, 5.999, 21.0], [7.987, 1.85, 24.646], [0.942, 9.935, 19.47], [9.969, 0.777, 19.026], [2.646, 1.973, 20.629], [7.992, 7.1, 24.642], [0.99, 5.736, 23.172], [6.129, 7.437, 20.617], [0.987, 4.297, 24.702], [2.535, 0.603, 19.174], [4.998, 9.791, 15.381], [2.407, 8.469, 18.64], [4.49, 4.291, 24.696], [1.216, 4.505, 19.208], [0.906, 5.965, 20.816], [9.747, 1.899, 22.692], [2.742, 8.395, 24.275], [7.681, 8.72, 17.527], [6.255, 6.15, 19.122], [0.977, 8.488, 20.846], [4.381, 8.543, 20.548], [7.989, 4.292, 24.698], [8.006, 6.055, 21.095], [9.744, 9.869, 22.888], [7.676, 1.821, 18.63], [2.685, 1.98, 15.721], [6.24, 4.616, 22.883], [2.695, 7.25, 20.5], [9.746, 3.806, 19.22], [4.492, 7.098, 24.642], [2.74, 7.146, 22.688], [9.752, 7.148, 22.689], [9.666, 8.796, 15.832], [7.99, 5.731, 23.171], [9.853, 8.759, 18.836], [2.738, 4.619, 22.887], [7.991, 0.481, 23.175], [4.493, 9.54, 24.7], [7.99, 9.541, 24.701], [0.993, 9.545, 24.705], [4.558, 4.907, 18.928], [3.355, 0.212, 15.777], [9.486, 10.301, 14.755], [8.276, 0.602, 16.251], [1.024, 3.204, 20.784], [7.561, 4.274, 17.572], [6.223, 0.035, 19.439], [6.552, 5.023, 16.056], [5.026, 8.627, 17.901], [0.717, 7.12, 17.107], [0.227, 9.636, 13.48], [3.25, 5.32, 13.99], [4.97, 4.586, 17.022], [3.056, 7.185, 15.961], [0.998, 2.87, 15.701], [7.996, 2.396, 16.762], [3.099, 3.501, 19.431], [8.281, 6.249, 16.233], [9.576, 3.111, 16.147], [1.349, 3.648, 14.018], [2.025, 9.517, 16.476], [0.23, 1.097, 15.262], [6.569, 7.195, 13.294], [6.774, 3.106, 15.531], [8.168, 0.674, 21.0], [7.101, 8.393, 14.602], [9.29, 7.448, 17.174], [6.086, 8.551, 16.338], [2.749, 5.959, 18.928]]}, "structure_after_r2SCAN": {"cell_angstrom": [10.5, 10.5, 30.0], "elements": "Si Si Si O O Si O Si O O O O O Si O Si O Si O O O Si O O Si O O O O O Si Si Si O Si Si O Si O O O O Si O Si O O O O O Si Si O O O Si Si O O O Si O O Si O O O O O O O O O O Hf O Hf Hf Hf O O Hf O O O O O O Hf Hf O Hf Hf O O Hf Hf O O Hf Hf Hf O O O Hf O Hf O Hf Hf O O O O O Hf O O Hf O O O O O O O O O O Hf O O O O O Hf O O Hf O O O Hf Nb Ta O O O O Ta O O O O O O Nb Nb O O O O O O Ta O O O Ta Nb O", "tags": "0111111110000101010111011111001000110011111001111100000000010000100101112111222211211221122121221212212121112212111211221111212112112221212222211111111111111111111111111111", "positions_angstrom": [[6.223, 4.49, 6.663], [6.139, 4.253, 9.758], [8.528, 2.717, 10.532], [2.747, 10.316, 13.786], [6.52, 5.314, 13.892], [1.311, 5.591, 10.661], [1.078, 4.975, 9.202], [9.273, 6.897, 11.296], [7.545, 3.979, 10.501], [4.187, 0.811, 6.013], [7.568, 8.087, 6.114], [6.368, 3.982, 8.191], [7.666, 4.291, 5.915], [3.24, 6.842, 14.19], [9.73, 7.758, 7.596], [4.692, 2.181, 11.609], [4.166, 2.169, 8.207], [7.34, 0.896, 12.311], [9.373, 4.705, 7.85], [8.466, 2.018, 11.97], [1.233, 3.794, 17.034], [1.775, 9.283, 13.046], [4.89, 8.663, 6.468], [10.164, 8.226, 10.994], [2.059, 7.823, 16.85], [8.233, 6.719, 10.06], [8.426, 6.929, 12.65], [7.174, 10.443, 10.996], [3.679, 10.112, 8.306], [10.27, 10.38, 7.323], [7.505, 0.184, 9.406], [9.988, 9.17, 8.337], [6.169, 7.696, 6.923], [6.127, 0.39, 8.488], [6.655, 7.101, 9.95], [2.6, 4.03, 12.984], [9.416, 6.224, 5.566], [9.2, 7.764, 6.061], [9.994, 3.268, 10.255], [2.229, 4.629, 11.55], [2.047, 7.729, 13.51], [10.371, 5.719, 11.4], [1.188, 8.453, 10.437], [8.571, 9.499, 9.014], [10.389, 3.931, 8.862], [6.238, 7.779, 11.37], [8.205, 1.651, 9.352], [5.083, 3.377, 10.595], [1.982, 7.046, 10.45], [7.987, 0.199, 13.615], [9.216, 4.729, 6.22], [3.746, 9.859, 6.686], [6.428, 7.874, 8.547], [5.076, 3.48, 6.058], [2.205, 9.547, 6.146], [0.645, 10.102, 5.99], [0.906, 2.618, 6.32], [0.977, 9.071, 8.957], [0.717, 1.18, 5.518], [5.716, 5.784, 9.926], [3.995, 2.358, 6.587], [5.842, 6.102, 6.625], [2.51, 2.918, 6.194], [4.596, 0.791, 8.969], [4.315, 0.974, 10.562], [0.59, 2.769, 7.94], [10.373, 3.712, 5.644], [1.95, 9.447, 11.446], [10.183, 8.895, 5.295], [4.647, 7.316, 13.581], [5.904, 1.619, 12.543], [3.592, 2.776, 12.662], [9.687, 4.453, 22.62], [4.303, 0.547, 17.177], [7.801, 4.496, 19.306], [0.901, 0.537, 20.848], [0.938, 0.318, 22.913], [6.187, 8.226, 24.01], [2.683, 2.98, 24.012], [6.187, 9.7, 22.621], [5.812, 3.439, 19.49], [9.645, 2.038, 20.3], [6.186, 1.728, 22.427], [7.951, 3.09, 20.782], [7.799, 8.39, 20.11], [4.435, 1.683, 24.385], [0.937, 1.688, 24.385], [4.45, 0.884, 20.681], [6.421, 1.697, 20.267], [9.687, 2.982, 24.012], [2.688, 9.703, 22.626], [9.55, 7.284, 20.286], [6.184, 2.979, 24.012], [9.184, 6.155, 18.627], [0.937, 6.936, 24.386], [9.69, 8.231, 24.014], [4.324, 9.935, 18.852], [2.687, 1.73, 22.427], [5.678, 6.618, 15.985], [4.436, 0.316, 22.912], [4.434, 5.565, 22.906], [8.157, 10.09, 18.594], [6.19, 6.977, 22.423], [4.367, 5.829, 20.74], [7.933, 1.684, 24.383], [0.891, 9.78, 19.216], [9.967, 0.653, 18.76], [2.591, 1.808, 20.37], [7.938, 6.934, 24.379], [0.936, 5.57, 22.909], [6.097, 7.278, 20.345], [0.933, 4.13, 24.439], [2.497, 0.436, 18.927], [4.884, 9.613, 15.211], [2.377, 8.305, 18.438], [4.435, 4.125, 24.433], [1.153, 4.37, 19.026], [0.881, 5.799, 20.596], [9.693, 1.733, 22.429], [2.688, 8.229, 24.012], [7.623, 8.439, 17.303], [6.203, 5.975, 18.865], [0.901, 8.327, 20.593], [4.344, 8.392, 20.335], [7.935, 4.126, 24.435], [7.94, 5.907, 20.836], [9.689, 9.703, 22.625], [7.703, 1.77, 18.481], [2.664, 1.916, 15.619], [6.186, 4.45, 22.62], [2.653, 7.09, 20.257], [9.691, 3.672, 19.005], [4.438, 6.932, 24.379], [2.686, 6.98, 22.425], [9.697, 6.982, 22.426], [9.637, 8.61, 15.64], [7.936, 5.565, 22.908], [9.799, 8.627, 18.558], [2.684, 4.453, 22.624], [7.936, 0.315, 22.912], [4.439, 9.373, 24.437], [7.935, 9.375, 24.438], [0.939, 9.379, 24.442], [4.503, 4.734, 18.668], [3.301, 0.113, 15.643], [9.489, 10.183, 14.7], [8.258, 0.346, 16.408], [0.968, 3.024, 20.543], [7.511, 4.099, 17.328], [6.218, -0.077, 19.124], [6.507, 4.848, 15.784], [4.992, 8.447, 17.735], [0.685, 6.966, 16.883], [0.205, 9.62, 13.379], [3.155, 5.239, 13.918], [4.93, 4.404, 16.763], [3.072, 7.084, 15.825], [0.972, 2.752, 15.537], [7.955, 2.272, 16.569], [3.038, 3.345, 19.189], [8.252, 6.038, 15.975], [9.499, 2.946, 15.876], [1.291, 3.504, 13.837], [1.977, 9.395, 16.316], [0.242, 0.91, 15.322], [6.558, 7.103, 13.165], [6.75, 2.904, 15.301], [8.128, 0.519, 20.738], [7.073, 8.34, 14.44], [9.241, 7.236, 16.948], [6.002, 8.382, 16.146], [2.705, 5.804, 18.684]]}, "run_times": ["melt and quench of 2 cells with the learned potential PET-MAD, 64 runs (172 atoms): 2,566 to 5,999 s each on 4 vCPUs (AMD EPYC, Intel Xeon).", "r²SCAN relaxation, 128 runs (172 atoms): 135 to 1,030 s each on 16 vCPUs (AMD EPYC, Intel Xeon).", "HSE06 single point, 4 runs (172 atoms): 442 to 1,088 s each on 16 vCPUs (AMD EPYC, Intel Xeon)."]}